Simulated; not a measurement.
{"formula": "LaMg2Pt", "space_group": "Cmcm", "property": "optical response and colour of a metal", "method": {"name": "r²SCAN", "program": "dft", "known_error": "In our tests on 21 metals, its reflectance near 633 nm missed the measured one by 4 percentage points in the median, but by 19 to 28 in copper, TiN and AuAl₂, and in an earlier test by 38 in VN."}, "notes": ["The spectrum is that of independent particles, without local fields or spin–orbit coupling. The free electrons' damping isn't calculated, but taken as 0.1 eV. The transitions between bands are smeared by 0.1 eV, and their lifetimes, which would smooth peaks and dips, are left out.", "A reflectance is a flat surface's at normal incidence, and the colour is that of its mirror reflection in daylight. They and ε are means over polarisations. The film is free-standing and has that mean ε, and the sunlight is AM1.5G. The sphere is far smaller than the wavelength, and a value for a range is a mean over photon energy.", "r²SCAN misplaces the f levels of La, so the transitions from or to them are unreliable.", "The lowest plasmon is taken as the first energy at which ε₁ rises through zero with an ε₂ under 2, or under 5 if that zero is sharp. The strongest peak of energy loss can lie far higher. Over 8 eV ε₁ often grazes zero, so the plasmon can be many eV wide, and another zero could have counted. Its energy hasn't been tested against measurement."], "structure": {"cell": {"a": 4.31, "b": 10.463, "c": 8.325}, "sites": [["La", "4c", 0, 0.0602, 0.25], ["Mg", "8f", 0, 0.3436, 0.0549], ["Pt", "4c", 0, 0.7745, 0.25]], "relaxed_in": "r²SCAN", "starting_structure": "a calculated one from the Open Quantum Materials Database"}, "values": {"unscreened_plasma_energy_of_free_electrons_eV": 3.29, "least_unscreened_plasma_energy_over_polarisations_eV": 2.23, "polarisation_of_plasmon_and_onset": "along a", "lowest_plasmon_eV": 11.22, "interband_onset_eV": null, "reflectance_percent": {"450 nm": 55, "550 nm": 59, "633 nm": 60, "650 nm": 59}, "permittivity_at_633_nm": {"ε1": -4.4, "ε2": 23}, "interband_ε2": {"0.5 eV": 57, "0.75 eV": 45, "1 eV": 32, "1.25 eV": 22, "1.5 eV": 21, "2 eV": 22, "3 eV": 9.1, "5 eV": 5.6}, "plasmonic_quality_−ε1/ε2_at_633_nm": 0.19, "colour_CIELAB": {"L*": 81, "a*": -1, "b*": 4, "C*": 4}, "sunlight_absorbed_by_an_opaque_piece_percent": 41, "daylight_through_a_10_nm_film_percent": 25, "width_of_hyperbolic_range_eV": 0.0, "absorption_of_a_small_sphere_in_water_um2_per_um3": {"400 to 700 nm": 20, "700 to 1350 nm": 5.8}, "mean_interband_ε2_from_800_to_2500_nm": 34}, "ground_state": {"method": "r²SCAN", "program": "dft", "energy_above_hull_meV_per_atom": 0, "magnetic_order": "none"}, "notes_on_the_results": {"notes": ["The free electrons' plasma energy is 3.29 eV (4.3 along a, 2.2 along b and 3.0 along c). The plasmon is given for light polarised along a, where the crystal conducts best. With the transitions between bands, the lowest plasmon lies at 11.22 eV, where that polarisation's ε₁ rises through zero and ε₂, with the free electrons' part, is 0.92.", "Up to 8 eV, the mean ε₂ of the transitions between bands has a local peak of 8.4 at 4.2 eV. For light polarised along a, the ε₂ of the transitions between bands is already over 1 at 0.3 eV, the lowest energy that is looked at, so no onset is given. A clear window, in which it stays under 1 just above the plasmon, is looked for only where the plasmon lies under 5 eV.", "At 633 nm, depending on the polarisation, it reflects 62% along a, 59% along b and 58% along c, a contrast of 3 points by the unrounded values.", "Between 0.5 and 5 eV, a small sphere of it in water absorbs with its most prominent peak at 3.64 eV, where its cross-section for each volume is 58 μm² per μm³ and ε is −1.7 + 4.8i for the polarisation that absorbs most. By 5 eV that cross-section has risen further, to 85. The sphere's plasmon needs ε₁ near −3.5 and a small ε₂.", "From 0.37 eV to 1.88 eV, ε₁ is negative for one polarisation and positive for another, and that is the widest of several such stretches. But to count as hyperbolic it has to be larger in size than ε₂ in both, and no such range is 0.05 eV wide. Within that stretch it comes nearest at 1.36 eV, where ε is −7.7 + 19i along a, 7.9 + 25i along b and −2.7 + 21i along c."]}, "run_times": {"this_property": ["r²SCAN single point with independent-particle optics (8 atoms, 400 k-points, 200-point k-mesh for the optics, 138 bands, k·p interpolation between the k-points): 1.9 min on 4 vCPUs (AMD EPYC)."]}}